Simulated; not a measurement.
{"formula": "Ba7In4", "space_group": "P-6m2", "property": "Bader charges", "method": {"name": "r²SCAN, with Bader's analysis of the density", "program": "our DFT code", "known_error": "In our tests on over 100 crystals, our DFT code's and VASP's mean charges of an element differed by 0.01 e in the median, and by about 0.3 e at most, in perchlorates, where our DFT code's match a calculation with all the electrons."}, "notes": ["Sites are numbered by element in the order of the structure's list, and are given only where an element's atoms differ by 0.05 e or more.", "A Bader charge is not an oxidation state: in a salt it's usually smaller, and in an alloy it also counts how the atoms share the space.", "Our own script averages the atoms' charges, and gives any maximum of the density on a bond between two like atoms of a non-metal or metalloid to those atoms.", "Electrons between the atoms, as in an electride, count as an atom's unless the density has a maximum there."], "caution": "The crystal's structure or ground state is in some doubt; see the notes after the results.", "structure": {"cell": {"a": 9.734, "c": 6.096}, "sites": [["Ba", "1a", 0, 0, 0], ["Ba", "3j", 0.5318, 0.4682, 0], ["Ba", "3k", 0.1844, 0.8156, 0.5], ["In", "1c", "1/3", "2/3", 0], ["In", "3k", 0.7729, 0.2271, 0.5]], "relaxed_in": "r²SCAN", "starting_structure": "a calculated one from the Alexandria database"}, "values": {"mean_charges_e": {"Ba": 0.96, "In": -1.69}, "charges_of_unlike_sites_e": {"Ba1": 0.75, "Ba2": 1.0, "Ba3": 1.0, "In1": -2.29, "In2": -1.49}, "mean_basin_volumes_Å3": {"Ba": 38.5, "In": 57.6}}, "ground_state": {"method": "r²SCAN", "program": "our DFT code", "energy_above_hull_meV_per_atom": 46, "magnetic_order": "ferromagnetic", "kind_of_order_is_decided_in_this_method": false}, "notes_on_the_results": {"notes": ["The remaining notes are on the crystal's structure and ground state.", "The magnetic order is undecided, since no order with opposed spins was tried. DFT often gives a metal weak moments that the real one lacks, so this one's may not be real."]}, "run_times": {"this_property": ["Our DFT code, r²SCAN single point with Bader charges (11 atoms, 200 k-points, spin-polarised): 79 s on 16 vCPUs (AMD EPYC)."]}}